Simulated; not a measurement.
{"formula": "CrAlSi", "space_group": "Cm", "property": "magnetic ground state among collinear orders", "method": {"name": "r²SCAN", "program": "dft", "known_error": "On metals of V to Ni other than oxides and halides in our tests, it told rightly whether a magnet has a net moment or is an antiferromagnet in 82 of 96, made strong magnets' net moments 14% too large on average, and gave moments to 13 of 22 that have no magnetic order. Its competing phases and elements may have used any of our builds. Put on one zero, their energies agreed within 0.13 meV per atom in nine of ten, but about one magnetic run in fifty ended in another state."}, "notes": ["The moments are spins alone, and a site's is that within a sphere whose radius is about 0.4 of its atom's shortest bond.", "A label such as Cr1 counts that element's sites, in the structure's order.", "The crystal's structure is within 0.1 Å of space group Imm2.", "r²SCAN puts the magnetic metals Cr, Fe and Co too low in energy beside many of their compounds, so one that has been made can seem unstable, most of all where that element is among its competing phases.", "Plain r²SCAN's moments in the antiferromagnetic metals that we tested were about right where the measured ones are large, but 1 to 2 μB too high where those are about 2 μB or less. Plain r²SCAN also gives moments, small or large, to many metals that have no magnetic order."], "caution": "Some of these results are doubtful; see the notes after them.", "structure": {"cell": {"a": 8.732, "b": 2.952, "c": 6.365, "beta": 111.39}, "sites": [["Cr", "2a", 0, 0, 0], ["Cr", "2a", 0.0014, 0, 0.505], ["Al", "2a", 0.3269, 0, 0.6646], ["Al", "2a", 0.3281, 0, 0.1674], ["Si", "2a", 0.6473, 0, 0.3249], ["Si", "2a", 0.6488, 0, 0.8278]], "relaxed_in": "r²SCAN", "starting_structure": "a calculated one from the Alexandria database"}, "values": {"magnetic_order": "antiferromagnetic", "kind_of_order_is_decided_in_this_method": true, "net_moment_μB_per_formula_unit": 0.0, "site_moments_μB": {"Cr1": [1.25, -1.25], "Cr2": [1.28, -1.28], "Al1": [0.04, -0.04], "Si2": [0.06, -0.06]}, "list_of_orders": [{"order": "parallel spins", "energy_meV_per_magnetic_atom": 0}, {"order": "spins opposed in none of the Cr–Cr pairs at 3.06 Å and all at 4.61 Å", "energy_meV_per_magnetic_atom": 1.1}, {"order": "the ground state's order (spins opposed in 1/4 of the Cr–Cr pairs at 3.06 Å and 1/4 at 4.61 Å)", "energy_meV_per_magnetic_atom": 17.8}, {"order": "spins opposed in half of the Cr–Cr pairs at 3.06 Å and 1/4 at 4.61 Å", "energy_meV_per_magnetic_atom": 43}, {"order": "spins opposed in all of the Cr–Cr pairs at 3.06 Å and half at 4.61 Å (0.4 μB on Cr)", "energy_meV_per_magnetic_atom": 129}]}, "ground_state": {"method": "r²SCAN", "program": "dft", "energy_above_hull_meV_per_atom": 92}, "notes_on_the_results": {"notes": ["By their coarse meshes of k-points, the list's energies can be several meV off.", "The crystal's relaxation began in space group I4mm with 3 atoms in the primitive cell, and didn't keep that symmetry.", "Another structure of this formula, one from Alexandria in space group Fdd2, lies 29 meV per atom below the crystal.", "Spins are parallel out to 3.16 Å, and opposed in all of the Cr1–Cr2 pairs at 3.21 Å and in none at 4.32 Å. The spins form (001) layers 3.0 Å apart, two up and two down. In the usual tetragonal axes of the undistorted crystal, they are (101) layers.", "This is the lowest state found from 12 collinear starts. The list's distances and energies, per Cr, are from rougher runs with fewer k-points, on the structure relaxed from parallel spins. With the two compared states relaxed and with the full k-points, this state lies 4.9 meV per Cr below parallel spins. The list leaves out further states, from +69 up.", "This order ends lower than in the list, after a relaxation that strains the crystal by up to 3.9%."]}}